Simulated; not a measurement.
{"formula": "PtAgAu4", "space_group": "Cmc2_1", "property": "relaxed structure and formation energy", "method": {"name": "r²SCAN", "program": "dft", "known_error": "On alloys and other crystals with few anions or none in our tests, it missed measured formation enthalpies by 0.05 eV per atom and volumes by 1.5% on average. Its competing phases and elements may have used any of our builds. Put on one zero, their energies agreed within 0.13 meV per atom in nine of ten, but about one magnetic run in fifty ended in another state."}, "notes": ["A learned potential took the relaxation's first steps, and DFT finished it. No distortion of lower symmetry was looked for, except any that an order of spins or orbitals brings, so the crystal may be unstable against one.", "The values with spin–orbit coupling rest on a further run, with no atom moved. All the others leave it out.", "The hull is built from a list of measured and predicted phases of these elements, in the same method. Most of those were relaxed by a learned potential and then loosely by DFT, which in a few left the potential's cell as it was.", "In our tests the cohesive energies of 22 transition metals missed by 0.4 eV per atom on average, and a compound carries its elements' errors in proportion.", "The states at the Fermi level are averaged over about 0.1 eV.", "A label such as Au1 counts that element's sites, in the structure's order.", "The formation energy is relative to fcc Pt, fcc Ag and fcc Au.", "Our list of phases has no other structure of this formula, so none was compared."], "values": {"formation_energy_eV_per_atom": -0.015, "energy_above_hull_meV_per_atom": 25, "cohesive_energy_eV_per_atom": 3.72, "band_gap_eV": 0.0, "states_at_fermi_level_per_eV_per_atom": 0.33, "unenhanced_sommerfeld_coefficient_mJ_per_K2_per_mol_of_atoms": 0.79, "density_g_per_cm3": 17.69, "volume_Å3_per_atom": 17.06, "magnetic_order": "none", "formation_energy_with_spin_orbit_eV_per_atom": -0.012, "band_gap_with_spin_orbit_eV": 0.0, "states_at_fermi_level_with_spin_orbit_per_eV_per_atom": 0.36, "dimensions_of_bonding": 3, "is_polar": true, "nearest_neighbours_Å": {"Ag–Au": 2.84, "Pt–Au": 2.84}, "neighbours": {"Pt": "7 Au (2 at 2.84, 4 at 2.86 and 1 at 2.88 Å), 2 Pt at 2.87 Å and 3 Ag (2 at 2.90 and 1 at 2.95 Å) [cuboctahedron]", "Ag": "7 Au (2 at 2.84, 3 at 2.86 and 2 at 2.91 Å), 2 Ag at 2.87 Å and 3 Pt (2 at 2.90 and 1 at 2.95 Å) [anticuboctahedron]", "Au1": "2 Ag at 2.84 Å, 9 Au at 2.87 to 2.94 Å and 1 Pt at 2.88 Å [anticuboctahedron]", "Au2": "2 Pt at 2.84 Å, 3 Ag (1 at 2.86 and 2 at 2.91 Å) and 7 Au at 2.87 to 2.96 Å [cuboctahedron]", "Au3": "2 Ag at 2.86 Å, 2 Pt at 2.86 Å and 8 Au at 2.87 to 2.96 Å [anticuboctahedron]", "Au4": "2 Pt at 2.86 Å and 10 Au at 2.87 to 2.94 Å [cuboctahedron]"}, "lowest_mixture_of_other_formulas": [{"formula": "AgAu3", "space_group": "Pm-3m", "share_of_atoms": 0.533, "formation_energy_eV_per_atom": -0.06, "structure_is_from": "the Materials Project"}, {"formula": "AgAu8", "space_group": "I4/mmm", "share_of_atoms": 0.3, "formation_energy_eV_per_atom": -0.028, "structure_is_from": "Alexandria"}, {"formula": "Pt", "share_of_atoms": 0.167}], "energy_above_that_mixture_meV_per_atom": 25}, "structure": {"cell": {"a": 2.866, "b": 14.916, "c": 9.579}, "sites": [["Pt", "4a", 0, 0.1649, 0], ["Ag", "4a", 0, 0.2783, 0.2517], ["Au", "4a", 0, 0.0573, 0.7504], ["Au", "4a", 0, 0.171, 0.4992], ["Au", "4a", 0, 0.3874, 0.745], ["Au", "4a", 0, 0.4988, 0.9988]], "relaxed_in": "r²SCAN", "before_relaxation": {"source": "a calculated one from the Alexandria database", "space_group": "Cmc2_1", "cell": {"a": 2.921, "b": 14.969, "c": 9.632}, "sites": [["Pt", "4a", 0, 0.1651, 0], ["Ag", "4a", 0, 0.2808, 0.2515], ["Au", "4a", 0, 0.0546, 0.7509], ["Au", "4a", 0, 0.1708, 0.4988], ["Au", "4a", 0, 0.3852, 0.7449], ["Au", "4a", 0, 0.4989, 0.9991]]}}, "notes_on_the_results": {"notes": ["No lower state came from starting with parallel or opposed spins."]}, "run_times": {"relaxation_and_ground_state": ["The learned potential PET-MAD, first guess at the structure, which DFT may not use (12 atoms): 12 s on 4 vCPUs (AMD EPYC).", "r²SCAN single point, 5 runs (12 atoms): from 28 s (160 k-points, light settings) to 94 s (160 k-points, spin-polarised, light settings) on 4 vCPUs (Intel Xeon), summing to 5.3 min.", "r²SCAN single point, 6 runs: from 9 s (12 atoms, 160 k-points, spin-polarised, light settings) to 83 s (24 atoms, 80 k-points, spin-polarised, light settings) on 16 vCPUs, summing to 5.3 min.", "r²SCAN relaxation, 2 runs (12 atoms): 26 s (180 k-points, 6 steps) and 94 s (540 k-points, 4 steps) on 16 vCPUs (Intel Xeon).", "r²SCAN single point with band energies (12 atoms, 240 k-points, bands at 215 k-points): 98 s on 16 vCPUs (Intel Xeon).", "r²SCAN single point with density of states (12 atoms, 80 k-points, 640-point k-mesh for the density of states): 26 s on 16 vCPUs (Intel Xeon).", "r²SCAN+SOC single point with density of states (12 atoms, 80 k-points, 640-point k-mesh for the density of states): 44 s on 16 vCPUs (Intel Xeon).", "Together these used 3.1 vCPU-hours."]}}